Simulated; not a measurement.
{"formula": "NiRhP", "space_group": "P4/nmm", "property": "dilute substitutional solute", "of": {"solute": "Cr"}, "method": {"name": "r²SCAN supercell, relaxed in a fixed cell and corrected for its strain", "program": "dft", "known_error": "In pure non-magnetic metals, plain r²SCAN missed 22 measured heats of solution by 0.13 eV on average and up to 0.5, 32 changes of volume by 0.6 Å³ and up to 3.8, with transition metals' the worst, and 18 bindings with a vacancy by 0.07 eV and up to 0.2, and all three heats at saturation were 0.3 to 0.7 eV too high; no compound was checked."}, "notes": ["One atom of Cr took the place of one of Rh or Ni or P in a supercell of 60 atoms that repeats every 9.7 Å, and the atoms were relaxed in the fixed cell. Each of three unlike sites was calculated."], "structure": {"origin_choice": 2, "cell": {"a": 3.491, "c": 5.833}, "sites": [["Ni", "2a", 0.75, 0.25, 0], ["Rh", "2c", 0.25, 0.25, 0.3682], ["P", "2c", 0.25, 0.25, 0.753]], "relaxed_in": "r²SCAN", "starting_structure": "a calculated one from the Materials Project"}, "values": {"replaces": "Rh", "heat_of_solution_from_its_element_eV": -0.08, "chemical_potential_of_the_replaced_atom_for_that_heat_from_its_element_eV": -1.05, "heat_of_solution_at_saturation_eV": 0.68, "change_of_volume_Å3_per_solute_atom": 1.4, "solute_moment_μB": 2.8}, "ground_state": {"method": "r²SCAN", "program": "dft", "energy_above_hull_meV_per_atom": 0, "magnetic_order": "none"}, "notes_on_the_results": {"notes": ["Its heat of solution on Rh is −0.08 eV, counted from antiferromagnetic bcc Cr (space group Im-3m), so dissolving it gives off heat. That is for the growth of the host that favours the solute most, with a chemical potential, counted from the element at 0 K, of −1.05 eV for Rh, in equilibrium with solid Ni₂P from Alexandria and solid RhP₂ from the Materials Project. The heat would be 0.63 eV on Ni and 1.96 eV on P, in the growth that favours each. So those differences needn't be site preferences. The Cr prefers the site of Rh to that of Ni by 0.76 eV where the host is grown poorest in Rh, and the site of Rh to that of Ni by 0.61 eV where it is poorest in Ni or P. At saturation the heat on Rh is 0.68 eV, with chemical potentials, counted from the elements at 0 K, of −0.12 eV for Cr and −0.41 eV for Rh, in equilibrium with solid CrNiP from the Materials Project. The higher the heat at saturation, the less dissolves. r²SCAN puts the magnetic metal Cr too low in energy beside many of its compounds, so a heat that is counted from it may be some tenths of an eV too high, above all where the solute loses its moment.", "With the Cr on Rh, relaxing moves the nearest atoms: 5 P by 0.03 Å outwards. The Cr ends 0.08 Å off the site, and as nearest neighbours has 5 P at 2.33 to 2.58 Å and 4 Ni at 2.71 Å. By the cell's stress and the host's bulk modulus, each atom of Cr would swell the crystal by 1.4 Å³, or 12% of a mean atom's volume. The Cr has a moment of 2.81 μB. A real solute's may fluctuate or be screened, which this calculation can't show, and its size and heat depend on it. The cell has a net moment of 3.40 μB, along the solute's.", "On Ni the Cr would change the volume by +4.6 Å³, has a moment of 2.47 μB, and has 4 P at 2.34 Å, 4 Ni at 2.49 Å and 4 Rh at 2.78 Å. On P it would change the volume by +4.4 Å³, has a moment of 2.43 μB, and has 5 Rh at 2.31 to 2.58 Å and 4 Ni at 2.38 Å.", "No site between the atoms was calculated. Each cell was relaxed again after the Cr had been pushed 0.3 Å off its place, so that no symmetry could hold it. That gained no more than 0.02 eV. A lower form may still have been missed. Zero-point motion and the entropy of vibrations are left out."]}, "run_times": {"this_property": ["Choice of a supercell: 3 s on 16 vCPUs (AMD EPYC).", "r²SCAN single point, 3 runs (6 atoms, 1,920 k-points): 15 to 18 s each on 4 vCPUs (AMD EPYC), summing to 49 s.", "r²SCAN single point, 6 runs (60 atoms, spin-polarised): from 44 s (3×3×3 k-mesh) to 3.7 min (192 k-points) on 16 vCPUs (AMD EPYC), summing to 13 min.", "r²SCAN relaxation in a fixed cell, 12 runs (60 atoms, 3×3×3 k-mesh): from 30 s (4 steps) to 4.0 min (spin-polarised, 6 steps) on 16 vCPUs (AMD EPYC), summing to 18 min.", "Together these used 8.3 vCPU-hours.", "Its runs, timed or not, include those on the perfect crystal, but not any shared ones behind its elements' energies and its competing phases."]}}